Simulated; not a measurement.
{"formula": "Ca2Ni3CuSn4", "space_group": "P-4m2", "property": "orbital make-up of the electronic states", "method": {"name": "r²SCAN, with Löwdin's projections of the states", "program": "our DFT code", "known_error": "In our tests on 61 crystals, our DFT code and VASP agreed within 0.05 eV on a centre and 1 point on a share nine times in ten, but another choice of orbitals often changes a share by 10 to 60% of itself, and typically moves a centre by 0.1 eV, or by 0.3 for an early metal's d and 0.7 for a metal's p."}, "notes": ["Our DFT code projects the states on free atoms' orbitals, made orthogonal by Löwdin's method, and our own script averages over energy, so counts and shares are approximate.", "A shell's centre is the mean energy of the middle 80% of its filled states, over all its element's atoms, and its marks are the means around their 10% and 90% points. Its count includes its share of the bonds, so a formally empty shell has one too.", "Energies are from the Fermi level, and states are counted down to −12 eV, or −17 for Sn 5s and Sn 5p. A shell may have gaps between its marks, so its centre is a mean and needn't be a level. Weight in a distant band can pull a mark far out, and the centre too.", "Densities of states are of both spins, and are converged to about 5%, except beside narrow peaks and in dips. Those at the Fermi level are averaged over about 0.1 eV, so beside a steep edge they take in its tail.", "The rest of the states lies in shells that aren't named, such as most elements' outer s, or in no orbital, as between the atoms. Most metals' empty p shells aren't projected on, so their neighbours' counts and shares take in part of that weight.", "The empty d shell of Ca is projected on for the shares, and not for the counts.", "The d shell of Ca is wide enough to take in part of the neighbours' states, so its weight at the Fermi level can be too high.", "These states are calculated without spin–orbit coupling, which would split Sn 5p."], "structure": {"cell": {"a": 4.404, "c": 10.28}, "sites": [["Ca", "2g", 0, 0.5, 0.2425], ["Ni", "1a", 0, 0, 0], ["Ni", "2g", 0, 0.5, 0.6278], ["Cu", "1b", 0.5, 0.5, 0], ["Sn", "1c", 0.5, 0.5, 0.5], ["Sn", "1d", 0, 0, 0.5], ["Sn", "2g", 0, 0.5, 0.8714]], "relaxed_in": "r²SCAN", "starting_structure": "a calculated one from the Alexandria database"}, "values": {"filled_shells": {"Ni 3d": {"electrons_per_atom": 9.0, "centre_eV": -1.75, "lower_mark_eV": -2.8, "upper_mark_eV": -0.8}, "Cu 3d": {"electrons_per_atom": 9.8, "centre_eV": -3.33, "lower_mark_eV": -4.0, "upper_mark_eV": -2.4}, "Sn 5s": {"electrons_per_atom": 1.5, "centre_eV": -7.69, "lower_mark_eV": -9.8, "upper_mark_eV": -3.1}, "Sn 5p": {"electrons_per_atom": 3.3, "centre_eV": -2.94, "lower_mark_eV": -5.9, "upper_mark_eV": -0.6}}, "states_at_the_fermi_level_per_eV_per_atom": 0.48, "mean_states_per_eV_per_atom_in_ranges_from_the_fermi_level": {"−1.5 to 0 eV": 0.84, "−0.3 to 0 eV": 0.54, "0 to 0.3 eV": 0.45, "0 to 1.5 eV": 0.38}, "shares_at_the_fermi_level_percent": {"Sn 5p": 38, "Ni 3d": 32, "Ca 3d": 16, "Sn 5s": 3, "Cu 3d": 3, "the rest": 9}, "states_at_the_fermi_level_per_eV_per_atom_of_its_element": {"Ca 3d": 0.38, "Ni 3d": 0.52, "Cu 3d": 0.12, "Sn 5s": 0.037, "Sn 5p": 0.45}}, "ground_state": {"method": "r²SCAN", "program": "our DFT code", "energy_above_hull_meV_per_atom": 31, "magnetic_order": "none"}, "notes_on_the_results": {"notes": ["Within 1.5 eV of the Fermi level the density of states, per eV and atom and averaged over about 0.1 eV, is highest (2.05) at the lower end of that range. Within 1.5 eV of the Fermi level it is lowest (0.28) at the upper end of that range."]}, "run_times": {"this_property": ["Our DFT code, r²SCAN single point with density of states, 2 runs (10 atoms, 256 k-points, 1,575-point k-mesh for the density of states): 35 s each on 16 vCPUs (AMD EPYC).", "Of these, the runs added for the analysis of the shells (methods run: r²SCAN) used 9.3 vCPU-minutes.", "Of these, the runs added for the analysis of the Fermi level (methods run: r²SCAN) used 9.3 vCPU-minutes.", "A calculation may also rest on runs that weren't added for it."]}}